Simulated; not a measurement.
{"formula": "Pd8PtBi2", "space_group": "Immm", "property": "orbital make-up of the electronic states", "method": {"name": "r²SCAN, with Löwdin's projections of the states", "program": "our DFT code", "known_error": "In our tests on 61 crystals, our DFT code and VASP agreed within 0.05 eV on a centre and 1 point on a share nine times in ten, but another choice of orbitals often changes a share by 10 to 60% of itself, and typically moves a centre by 0.1 eV, or by 0.3 for an early metal's d and 0.7 for a metal's p."}, "notes": ["Our DFT code projects the states on free atoms' orbitals, made orthogonal by Löwdin's method, and our own script averages over energy, so counts and shares are approximate.", "A shell's centre is the mean energy of the middle 80% of its filled states, over all its element's atoms, and its marks are the means around their 10% and 90% points. Its count includes its share of the bonds, so a formally empty shell has one too.", "Energies are from the Fermi level, and states are counted down to −12 eV, or −17 for Bi 6s and Bi 6p. A shell may have gaps between its marks, so its centre is a mean and needn't be a level. Weight in a distant band can pull a mark far out, and the centre too.", "Densities of states are of both spins, and are converged to about 5%, except beside narrow peaks and in dips. Those at the Fermi level are averaged over about 0.1 eV, so beside a steep edge they take in its tail.", "The rest of the states lies in shells that aren't named, such as most elements' outer s, or in no orbital, as between the atoms. Most metals' empty p shells aren't projected on, so their neighbours' counts and shares take in part of that weight.", "These states are calculated without spin–orbit coupling, which would split Bi 6p and Pt 5d."], "values": {"filled_shells": {"Pd 4d": {"electrons_per_atom": 9.3, "centre_eV": -2.64, "lower_mark_eV": -4.7, "upper_mark_eV": -0.8}, "Pt 5d": {"electrons_per_atom": 9.1, "centre_eV": -2.63, "lower_mark_eV": -4.8, "upper_mark_eV": -0.5}, "Bi 6s": {"electrons_per_atom": 1.7, "centre_eV": -11.43, "lower_mark_eV": -12.3, "upper_mark_eV": -4.2}, "Bi 6p": {"electrons_per_atom": 3.0, "centre_eV": -4.13, "lower_mark_eV": -5.7, "upper_mark_eV": -1.1}}, "states_at_the_fermi_level_per_eV_per_atom": 0.67, "mean_states_per_eV_per_atom_in_ranges_from_the_fermi_level": {"−1.5 to 0 eV": 1.3, "−0.3 to 0 eV": 0.74, "0 to 0.3 eV": 0.52, "0 to 1.5 eV": 0.41}, "shares_at_the_fermi_level_percent": {"Pd 4d": 57, "Pt 5d": 17, "Bi 6p": 11, "Bi 6s": 4, "the rest": 12}, "states_at_the_fermi_level_per_eV_per_atom_of_its_element": {"Pd 4d": 0.52, "Pt 5d": 1.21, "Bi 6s": 0.16, "Bi 6p": 0.4}}, "structure": {"cell": {"a": 4.082, "b": 7.952, "c": 11.7}, "sites": [["Pd", "4g", 0, 0.2464, 0], ["Pd", "4i", 0, 0, 0.1654], ["Pd", "8l", 0, 0.2483, 0.3396], ["Pt", "2b", 0, 0.5, 0.5], ["Bi", "4j", 0.5, 0, 0.3378]], "relaxed_in": "r²SCAN", "starting_structure": "a calculated one from the Alexandria database"}, "ground_state": {"method": "r²SCAN", "program": "our DFT code", "energy_above_hull_meV_per_atom": 21, "magnetic_order": "none"}, "notes_on_the_results": {"notes": ["Within 1.5 eV of the Fermi level the density of states, per eV and atom and averaged over about 0.1 eV, is highest (1.89) at the lower end of that range. Within 1.5 eV of the Fermi level it is lowest (0.34) at +0.50 eV."]}, "run_times": {"this_property": ["Our DFT code, r²SCAN single point with density of states (11 atoms, 10×10×10 k-mesh, 18×18×18 k-mesh for the density of states): 95 s on 16 vCPUs (AMD EPYC)."]}}